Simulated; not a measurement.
{"material": "amorphous Sc₀.₆Sn₀.₄O₁.₇ on GaAs", "family": "amorphous insulators on silicon, germanium and other cubic channels", "design": {"channel": "GaAs", "host": "Sc", "guest": "Sn", "share": 0.4, "nitrogen": 0}, "what": "one cell of amorphous Sc₀.₆Sn₀.₄O₁.₇", "formula": "Sc24Sn16O68", "method": "Quenched from the melt with the learned potential PET-MAD, which also gave the vibrations, and relaxed with its cell in r²SCAN (our DFT code). The gap with vibrations is from one snapshot, so its difference from the gap at rest is noisy. A gap is at Γ. It passes over one filled level for every 20 anions, and up to as many empty ones that are spread over fewer than ten atoms. The optical permittivity is from r²SCAN in VASP.", "check_against_measurements": {"summary": "This method failed its check, against internal photoemission from one group on 12 channels and photoemission from seven groups on silicon. Between channels, a change in the insulator's conduction edge over the channel's valence edge was 0.68 eV off (root mean square), where 0.5 was allowed and predicting no change gives 0.70. A change of insulator was 0.69 eV off for electrons, against 0.64, and 0.87 for holes, against 0.92. Without silica, both were about twice as far off as predicting no change. Against internal photoemission, the conduction edges of insulators other than silica lay 0.5 eV too low on silicon, on average, and 0.5 eV too high on germanium. Barriers for holes were 0.7 eV too high on average, and Al₂O₃'s and HfO₂'s on silicon 0.9 to 2.3 eV too high. Nine of the alloy channels weren't compared, SiGe among them. The channel's gap, which the barrier for electrons subtracts, is unchecked, as are the density, the permittivity and the bonds.", "properties": {}}, "caveats": ["By our own rule, a cell is partly crystallised if its cations' strongest Bragg peak is over half a perfect crystal's. Glassy ones have 0.15 to 0.4 of it, and some lie between.", "The hybrid's gaps of these glasses can miss those of real films by about 2 eV either way. Silica's is 9.9 eV against a measured 8.9 (Afanas'ev and Stesmans, 2000)."], "quench_ps": 13.8, "partly_crystallised": false, "density_g_cm3": 4.53, "optical_permittivity_zz": 3.571, "gap_ev": {"r2scan": 3.094, "hse06": 4.096, "dielectric_dependent_pbe0": 5.121, "dielectric_dependent_pbe0_with_vibrations": 4.856}, "cations": {"Sc": {"anions_around": 5.792, "median_bond_angstrom": 2.118}, "Sn": {"anions_around": 5.625, "median_bond_angstrom": 2.054}}, "largest_force_left_ev_angstrom": 0.022, "structure_from_learned_potential": {"lattice_angstrom": [[11.407, 0.0, 0.0], [0.0, 11.407, 0.0], [0.0, 0.0, 11.407]], "sites_fractional": [["O", 0.1188, 0.8056, 0.2948], ["Sc", 0.0529, 0.8794, 0.4458], ["O", 0.6067, 0.7822, 0.0686], ["O", 0.5483, 0.992, 0.1123], ["Sc", 0.1714, 0.6372, 0.5892], ["Sc", 0.0732, 0.7191, 0.1476], ["O", 0.3303, 0.3786, 0.4412], ["O", 0.2332, 0.8042, 0.4937], ["Sc", 0.6557, 0.3317, 0.0568], ["O", 0.7558, 0.366, 0.4813], ["O", 0.7788, 0.0661, 0.5916], ["Sn", 0.3647, 0.9144, 0.5376], ["Sc", 0.6739, 0.4959, 0.5594], ["O", 0.4144, 0.1376, 0.2263], ["O", 0.5657, 0.1916, 0.9821], ["O", 0.563, 0.3489, 0.2057], ["Sc", 0.7914, 0.9988, 0.763], ["Sc", 0.8233, 0.3168, 0.7859], ["O", 0.6483, 0.8908, 0.3499], ["O", 0.2685, 0.7255, 0.1308], ["O", 0.5593, 0.4003, 0.9156], ["O", 0.0033, 0.6222, 0.9869], ["O", 0.5112, 0.4246, 0.5945], ["O", 0.0258, 0.4065, 0.3886], ["O", 0.4998, 0.2046, 0.4296], ["Sc", 0.6198, 0.8035, 0.8948], ["Sn", 0.7856, 0.979, 0.4317], ["O", 0.3476, 0.5707, 0.9177], ["O", 0.2224, 0.3014, 0.2356], ["O", 0.3816, 0.9265, 0.36], ["O", 0.988, 0.3727, 0.8247], ["O", 0.887, 0.755, 0.1302], ["O", 0.396, 0.1081, 0.8502], ["Sc", 0.4165, 0.1085, 0.056], ["Sn", 0.9104, 0.7756, 0.9468], ["Sn", 0.6763, 0.0538, 0.0021], ["O", 0.5448, 0.5408, 0.3991], ["O", 0.9616, 0.9966, 0.7403], ["O", 0.0929, 0.4773, 0.6177], ["O", 0.9567, 0.0348, 0.431], ["Sn", 0.2421, 0.1214, 0.7585], ["O", 0.1969, 0.9566, 0.8211], ["Sc", 0.6609, 0.527, 0.8708], ["Sn", 0.0842, 0.8632, 0.7208], ["O", 0.347, 0.0807, 0.6148], ["O", 0.8675, 0.8278, 0.4623], ["O", 0.3309, 0.5867, 0.6538], ["O", 0.1639, 0.4255, 0.9776], ["Sn", 0.9806, 0.4527, 0.98], ["Sc", 0.4338, 0.2914, 0.8787], ["O", 0.5569, 0.6706, 0.7823], ["Sn", 0.8511, 0.7298, 0.6099], ["Sc", 0.5407, 0.5187, 0.2192], ["Sc", 0.5054, 0.05, 0.7191], ["O", 0.3685, 0.485, 0.1956], ["O", 0.0548, 0.0909, 0.0978], ["Sc", 0.401, 0.2981, 0.2793], ["Sn", 0.2659, 0.547, 0.0682], ["O", 0.7668, 0.1666, 0.1015], ["Sc", 0.4174, 0.2718, 0.5729], ["O", 0.4584, 0.7315, 0.4984], ["O", 0.2563, 0.5975, 0.4117], ["Sn", 0.4038, 0.5342, 0.5024], ["Sn", 0.3635, 0.7, 0.801], ["O", 0.3166, 0.3012, 0.7376], ["O", 0.1203, 0.9742, 0.5845], ["O", 0.4066, 0.8464, 0.7012], ["Sn", 0.7333, 0.6765, 0.1155], ["Sc", 0.1439, 0.3674, 0.7418], ["O", 0.7989, 0.9202, 0.9461], ["O", 0.6465, 0.5292, 0.0734], ["Sc", 0.1697, 0.2643, 0.0753], ["O", 0.616, 0.9824, 0.843], ["O", 0.1254, 0.552, 0.1848], ["O", 0.4371, 0.8052, 0.9267], ["Sc", 0.571, 0.7864, 0.6365], ["Sc", 0.9852, 0.1061, 0.5972], ["Sn", 0.2922, 0.7578, 0.3242], ["Sc", 0.1772, 0.4428, 0.3245], ["Sc", 0.9195, 0.1715, 0.0224], ["Sc", 0.4321, 0.8331, 0.0935], ["O", 0.3441, 0.2688, 0.0255], ["O", 0.9896, 0.3157, 0.085], ["O", 0.7228, 0.45, 0.7278], ["O", 0.6791, 0.6848, 0.5357], ["Sc", 0.5271, 0.0466, 0.321], ["O", 0.0308, 0.7496, 0.5768], ["O", 0.6966, 0.6318, 0.2763], ["Sn", 0.9359, 0.412, 0.5299], ["O", 0.5427, 0.9535, 0.5662], ["O", 0.1903, 0.7243, 0.75], ["O", 0.7345, 0.831, 0.7052], ["O", 0.0662, 0.8422, 0.0027], ["Sc", 0.6694, 0.2122, 0.509], ["O", 0.9029, 0.271, 0.6287], ["O", 0.3059, 0.9696, 0.0689], ["O", 0.4584, 0.7226, 0.2529], ["O", 0.5647, 0.2016, 0.662], ["Sn", 0.1533, 0.9936, 0.9925], ["O", 0.7594, 0.678, 0.9292], ["O", 0.8071, 0.1536, 0.8662], ["Sn", 0.5921, 0.7271, 0.3784], ["O", 0.6957, 0.1111, 0.366], ["O", 0.8568, 0.561, 0.5716], ["O", 0.1194, 0.2079, 0.666], ["O", 0.9447, 0.7613, 0.7762], ["O", 0.1555, 0.1614, 0.9134], ["O", 0.8018, 0.4059, 0.9532]]}, "structure_after_r2scan": {"lattice_angstrom": [[11.35, -0.105, -0.375], [-0.105, 11.394, 0.315], [-0.375, 0.315, 11.547]], "sites_fractional": [["O", 0.123, 0.8037, 0.2898], ["Sc", 0.0439, 0.8839, 0.4348], ["O", 0.5737, 0.7242, 0.0813], ["O", 0.5726, 0.9564, 0.0316], ["Sc", 0.1529, 0.6454, 0.5906], ["Sc", 0.0887, 0.7008, 0.1474], ["O", 0.3003, 0.3838, 0.4757], ["O", 0.2086, 0.7985, 0.5089], ["Sc", 0.688, 0.3295, 0.0609], ["O", 0.7386, 0.3717, 0.4648], ["O", 0.7895, 0.0878, 0.5964], ["Sn", 0.3121, 0.9428, 0.5662], ["Sc", 0.6626, 0.4951, 0.552], ["O", 0.4572, 0.1027, 0.2216], ["O", 0.5808, 0.1998, 0.9734], ["O", 0.5883, 0.3232, 0.2025], ["Sc", 0.8138, 0.9836, 0.7529], ["Sc", 0.8361, 0.3288, 0.7776], ["O", 0.6199, 0.8871, 0.3911], ["O", 0.2619, 0.7053, 0.0927], ["O", 0.5735, 0.4218, 0.9304], ["O", 0.9986, 0.6186, 0.9933], ["O", 0.5042, 0.4335, 0.6039], ["O", 0.0147, 0.3817, 0.3738], ["O", 0.4847, 0.2144, 0.4306], ["Sc", 0.588, 0.8073, 0.9182], ["Sn", 0.7766, 0.9747, 0.4555], ["O", 0.3495, 0.5498, 0.9124], ["O", 0.238, 0.2937, 0.2425], ["O", 0.3381, 0.9484, 0.3962], ["O", 0.0037, 0.3938, 0.8143], ["O", 0.8926, 0.7494, 0.1365], ["O", 0.4065, 0.1135, 0.8598], ["Sc", 0.4475, 0.0861, 0.0508], ["Sn", 0.9086, 0.7819, 0.9596], ["Sn", 0.6957, 0.0653, 0.9652], ["O", 0.5248, 0.5396, 0.399], ["O", 0.9815, 0.0201, 0.732], ["O", 0.0747, 0.4857, 0.5922], ["O", 0.9498, 0.0336, 0.4455], ["Sn", 0.244, 0.1367, 0.7762], ["O", 0.2, 0.9605, 0.8268], ["Sc", 0.6752, 0.537, 0.8581], ["Sn", 0.0778, 0.8688, 0.7287], ["O", 0.3398, 0.1049, 0.6338], ["O", 0.8627, 0.827, 0.4126], ["O", 0.3085, 0.5774, 0.6606], ["O", 0.1724, 0.4149, 0.9936], ["Sn", 0.9924, 0.4482, 0.9755], ["Sc", 0.4393, 0.3097, 0.9015], ["O", 0.5561, 0.6887, 0.7786], ["Sn", 0.8351, 0.7284, 0.5585], ["Sc", 0.5785, 0.487, 0.2377], ["Sc", 0.5086, 0.063, 0.7241], ["O", 0.407, 0.4712, 0.1819], ["O", 0.0797, 0.0768, 0.109], ["Sc", 0.4184, 0.2718, 0.2362], ["Sn", 0.2809, 0.533, 0.0697], ["O", 0.7829, 0.161, 0.0876], ["Sc", 0.4121, 0.2764, 0.5733], ["O", 0.4405, 0.7236, 0.4975], ["O", 0.2436, 0.6007, 0.4127], ["Sn", 0.3876, 0.5378, 0.5118], ["Sn", 0.3561, 0.6872, 0.7971], ["O", 0.3176, 0.3121, 0.7592], ["O", 0.1356, 0.976, 0.5858], ["O", 0.3926, 0.8395, 0.6928], ["Sn", 0.7369, 0.6704, 0.1292], ["Sc", 0.1488, 0.3831, 0.7222], ["O", 0.8413, 0.9536, 0.9545], ["O", 0.7123, 0.4999, 0.1237], ["Sc", 0.176, 0.249, 0.0847], ["O", 0.6382, 0.9632, 0.8123], ["O", 0.1449, 0.5353, 0.1898], ["O", 0.4142, 0.7975, 0.9185], ["Sc", 0.5575, 0.805, 0.6253], ["Sc", 0.9836, 0.1278, 0.5926], ["Sn", 0.2883, 0.7735, 0.3619], ["Sc", 0.1769, 0.4242, 0.3344], ["Sc", 0.9339, 0.1398, 0.02], ["Sc", 0.4085, 0.8047, 0.0898], ["O", 0.3632, 0.2518, 0.0517], ["O", 0.9961, 0.2943, 0.0653], ["O", 0.7301, 0.4646, 0.7183], ["O", 0.6593, 0.6793, 0.5436], ["Sc", 0.5057, 0.0386, 0.3788], ["O", 0.008, 0.7663, 0.5855], ["O", 0.6899, 0.6436, 0.2914], ["Sn", 0.9238, 0.4159, 0.5014], ["O", 0.5121, 0.9767, 0.5706], ["O", 0.1764, 0.722, 0.7525], ["O", 0.753, 0.8668, 0.6187], ["O", 0.0727, 0.8376, 0.01], ["Sc", 0.6682, 0.2136, 0.5131], ["O", 0.9016, 0.2882, 0.6218], ["O", 0.32, 0.9598, 0.074], ["O", 0.4274, 0.762, 0.2664], ["O", 0.5717, 0.2094, 0.6595], ["Sn", 0.1637, 0.9855, 0.9972], ["O", 0.7461, 0.6966, 0.9427], ["O", 0.8113, 0.1595, 0.8516], ["Sn", 0.5703, 0.7204, 0.3767], ["O", 0.6799, 0.104, 0.3855], ["O", 0.8453, 0.5644, 0.5233], ["O", 0.1234, 0.2206, 0.6667], ["O", 0.9206, 0.8065, 0.7894], ["O", 0.1591, 0.1569, 0.9229], ["O", 0.8129, 0.4166, 0.9365]]}, "run_times": ["r²SCAN and HSE06 on the channel's crystal in our DFT code (8 atoms): 46 s on 16 vCPUs (Intel Xeon).", "melt, quench and vibrations of the glass with PET-MAD, 6 runs (108 atoms): 2,103 to 2,204 s each on 4 vCPUs (AMD EPYC).", "r²SCAN relaxation of the glass in our DFT code, 6 runs (108 atoms): 97 to 537 s each on 16 vCPUs (AMD EPYC).", "levels of the glass in our DFT code, once with HSE06 and twice with dielectric-dependent PBE0, 6 runs (108 atoms): 332 to 601 s each on 16 vCPUs (AMD EPYC, Intel Xeon).", "melt and quench of the insulator on the channel with PET-MAD, 10 runs (235 atoms): 562 to 1,365 s each on 16 vCPUs (AMD EPYC, Intel Xeon).", "r²SCAN relaxation of the stack in our DFT code, 10 runs (235 atoms): 255 to 679 s each on 16 vCPUs (AMD EPYC, Intel Xeon)."]}